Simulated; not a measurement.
{"formula": "NbSe2", "space_group": "R3m", "property": "electric field gradients and quadrupole couplings", "method": {"name": "r²SCAN+rVV10", "program": "dft", "known_error": "In our tests on 74 crystals, none a known magnet or with a U, 83 quadrupole couplings lay typically 10% from the measured ones, but small ones can be far off, and in four salts with nearly degenerate d orbitals Fe's Mössbauer splittings were mostly 1.6 to 3 times too large."}, "notes": ["The gradients are for atoms at rest. Vzz is the tensor's principal value of largest size. A coupling is the size of eQVzz/h, for the isotope's tabulated quadrupole moment Q (Stone, IAEA, INDC(NDS)-0833, 2021). A site's number counts its element's sites in the structure's order.", "The gradients are those of the magnetic state, whose order, uneven filling of the orbitals or slight distortion can give a site a gradient or an asymmetry that the structure's symmetry forbids. Where it makes a site's atoms differ, the largest is given. An NQR line leaves out the hyperfine field of that order, which would split it.", "The remaining notes are on the crystal's structure and ground state.", "r²SCAN+rVV10 can give a metal moments that are too large, or that the real one lacks, and can choose the wrong order."], "caution": "Some of these results are doubtful; see the notes after them.", "structure": {"cell": {"a": 3.473, "c": 19.383}, "sites": [["Nb", "3a", 0, 0, 0], ["Se", "3a", 0, 0, 0.2474], ["Se", "3a", 0, 0, 0.4196]], "relaxed_in": "r²SCAN+rVV10", "starting_structure": "a calculated one from the Alexandria database"}, "values": {"sites": {"Nb": {"Vzz_1e21_V_per_m2": -7.84, "asymmetry": 0.0, "Vzz_axis": "along c", "isotope": "93Nb", "quadrupole_coupling_size_MHz": 60.6, "highest_NQR_line_MHz": 10.1}, "Se1": {"Vzz_1e21_V_per_m2": -6.23, "asymmetry": 0.0}, "Se2": {"Vzz_1e21_V_per_m2": -6.01, "asymmetry": 0.0}}}, "measured": ["Measured on NbSe2 (P63/mmc): quadrupole coupling 62 MHz (for Nb, roughly, for ⁹³Nb, above the charge-density-wave transition, by nuclear magnetic resonance)."], "ground_state": {"method": "r²SCAN+rVV10", "program": "dft", "energy_above_hull_meV_per_atom": 0, "magnetic_order": "ferromagnetic", "kind_of_order_is_decided_in_this_method": false}, "notes_on_the_results": {"notes": ["By Löwdin's projections, Nb's d orbitals hold 4.06 electrons, and dxy + dx²−y² − (dxz + dyz)/2 − dz² is −0.02, with z along the axis of Vzz. These counts move charge from anions to cations, so they compare only between sites with like neighbours, and to about 0.03 electron. A positive imbalance makes Vzz more positive, but uneven p orbitals, which aren't counted, often outweigh it.", "At Se1 and Se2, a coarser mesh of k-points may change the gradient by up to a quarter, or by 0.04 × 10²¹ V/m² where it is small.", "The remaining notes are on the crystal's structure and ground state.", "The crystal's relaxation began in space group Fmm2 with 3 atoms in the primitive cell, and didn't keep that symmetry, though it ended within 0.03 Å of some that it had lacked.", "The magnetic order is undecided, since the lowest states are too close to rank with confidence."]}, "run_times": {"this_property": ["r²SCAN+rVV10 single point with electric field gradients, 2 runs (12 atoms, spin-polarised): 87 s (336 k-points) and 3.5 min (700 k-points) on 16 vCPUs (AMD EPYC).", "r²SCAN+rVV10 single point (12 atoms, 336 k-points, spin-polarised): 75 s on 16 vCPUs (AMD EPYC).", "Together these used 99 vCPU-minutes."]}}